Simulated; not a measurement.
{"guest": "P", "face": "tetragonal MoSi₂(112)", "about": "P in place of Mo, from the face inwards. That bears on whether it gathers at the face of a growing film of MoSi2, or is buried in it. The face was cut from the crystal with a = 3.22, c = 7.87 Å, with Si outermost. Its outer atoms shift off their symmetric places, in patterns that lie within 0.02 eV a cell of one another.", "method": "Plane-wave PAW DFT in VASP 6.6.1, with its usual datasets at 450 eV. rev-vdW-DF2 made the structures, from the proposals of the learned potential PET-MAD. RPBE, BEEF-vdW and r²SCAN+rVV10 are single points on those, with all lengths scaled to each one's own lattice. The face is an ideal one, in a small cell with no other defect, and energies are electronic unless they say otherwise. The slab is Mo20Si48, 10.3 Å thick with its lowest 20 atoms held, in a cell of 0.83 nm² by 24 Å. Its k-mesh is 3×2 shifted for structures and 4×4 shifted for energies, which are extrapolated from a Gaussian smearing of 0.2 eV, and have a dipole correction. The slab's runs have no spin, and each state was tested for a magnet from one start in rev-vdW-DF2. As the clean slab relaxed, an atom moved by 0.34 Å from the ideal cut. Against rev-vdW-DF2's, lengths are +0.5% in RPBE, +0.0% in BEEF-vdW, -0.5% in r²SCAN+rVV10. The guest is counted from PH3 less 3/2 H2, in the gas, and the atom that it replaces from solid Mo, which needn't be in equilibrium with this compound.", "search": "One Mo atom was replaced in each of 3 of its planes. At each site, PET-MAD relaxed 32 starts up to 1.5 Å off the site, and DFT the lowest one or two that stayed within 2.4 Å of it and left the other atoms on theirs. Any structure in which whole planes of the film had slid was set aside, even if lower, since these values are for the unfaulted film. The guest may be lower between the atoms, on top of the face, or where a neighbour has filled the site, none of which is sought here, and nor is any barrier.", "known_errors": ["Our check against measurements, mostly quoted ones, had only lone atoms in pure metals, with no halogen and only two on a lattice site. It added the interstitials' zero-point energies. For the deepest H's energy against the enthalpy of solution in the bulk, in 14 cases (H), rev-vdW-DF2 was off by a mean 0.11 eV (24% of their mean size), and by 21% in the changes between them, which met our mark. The first figure is 42% in RPBE, 52% in BEEF-vdW and 23% in r²SCAN+rVV10. For the face's state against the deepest, beside the enthalpy of segregation, in 15 cases (C, S, Si and H), rev-vdW-DF2 was off by a mean 0.29 eV (23% of their mean size), and by 56% in the changes between them, which missed our mark. The first figure is 25% in RPBE, 25% in BEEF-vdW and 30% in r²SCAN+rVV10. Those on a lattice site were off by 0.70 eV (50%) and 0.75 eV (79%), against measurements that we had marked beforehand as weak.", "In random samples, the differences between a case's states and tops moved by a mean 0.01 eV (1% of their mean size) and at most 0.10 eV, in 174 cases, with two more k-points each way in rev-vdW-DF2. Lone atoms' formation energies then moved by a mean 0.01 eV (1% of their mean size) and at most 0.14 eV, in 171 cases. The Bader charges' grid wasn't tested.", "Our DFT code, a second code with its own datasets, differed on the energies between states and tops by a mean 0.02 eV (1% of their mean size) and at most 0.14 eV, in 122 cases, and in r²SCAN+rVV10 by a mean 0.02 eV (1% of their mean size) and at most 0.15 eV, in 122 cases. It didn't repeat the formation energies.", "On lattice sites, a larger slab moved those differences in rev-vdW-DF2 by a mean 0.11 eV (13% of their mean size) and at most 0.53 eV, in 18 cases, and the formation energies by a mean 0.09 eV (5% of their mean size) and at most 0.59 eV, in 20 cases.", "Between the atoms, a larger slab moved those differences in rev-vdW-DF2 by a mean 0.08 eV (4% of their mean size) and at most 0.37 eV, in 9 cases, and the formation energies by a mean 0.05 eV (4% of their mean size) and at most 0.20 eV, in 9 cases.", "With three times the starts, on the same potential, 1 of 119 states and 1 of 15 tops were new or over 0.05 eV lower."], "sites": [{"site_under_the_outermost_atoms_Å": 1.1, "the_guest_lies": "beside or over the vacancy, rather than in it", "formation_energy_eV": {"rev-vdW-DF2": 1.98, "RPBE": 2.44, "BEEF-vdW": 2.22, "r²SCAN+rVV10": 2.41, "range": "0.46 eV, 20% of their mean size", "signs": "agree"}, "energy_over_that_at_5.0_Å_eV": {"rev-vdW-DF2": -2.12, "RPBE": -2.19, "BEEF-vdW": -2.24, "r²SCAN+rVV10": -2.61, "range": "0.49 eV, 21% of their mean size", "signs": "agree"}, "in_rev-vdW-DF2": {"move_off_the_site_Å": 2.2, "height_over_the_clean_face's_outermost_atoms_Å": 0.88, "nearest_neighbours_Å": {"Si": [2.25, 2.28, 2.42]}, "bader_charge_e": -1.02, "largest_move_of_a_film_atom_Å": 0.87, "it_and_its_neighbours_Å": "P 0.00 0.00 0.88; Si -1.69 -0.69 -0.45; Si 1.17 -1.79 0.09; Si 0.82 1.89 -0.38"}}, {"site_under_the_outermost_atoms_Å": 3.1, "the_guest_lies": "in the site", "formation_energy_eV": {"rev-vdW-DF2": 3.39, "RPBE": 3.9, "BEEF-vdW": 3.71, "r²SCAN+rVV10": 4.09, "range": "0.70 eV, 19% of their mean size", "signs": "agree"}, "energy_over_that_at_5.0_Å_eV": {"rev-vdW-DF2": -0.71, "RPBE": -0.73, "BEEF-vdW": -0.75, "r²SCAN+rVV10": -0.93, "range": "0.22 eV, 28% of their mean size", "signs": "agree"}, "in_rev-vdW-DF2": {"move_off_the_site_Å": 0.7, "height_over_the_clean_face's_outermost_atoms_Å": -3.33, "nearest_neighbours_Å": {"Si": [2.24, 2.39, 2.45, 2.57, 2.62], "Mo": [2.61]}, "bader_charge_e": -1.07, "largest_move_of_a_film_atom_Å": 0.7, "it_and_its_neighbours_Å": "P 0.00 0.00 -3.33; Si -1.94 1.05 -3.76; Si 0.74 -0.26 -1.07; Si 0.58 2.15 -4.37; Si 0.68 -0.27 -5.79; Mo -1.59 -1.31 -4.93; Si -1.93 -1.49 -2.38"}}, {"site_under_the_outermost_atoms_Å": 5.0, "the_guest_lies": "in the site", "formation_energy_eV": {"rev-vdW-DF2": 4.1, "RPBE": 4.62, "BEEF-vdW": 4.46, "r²SCAN+rVV10": 5.02, "range": "0.92 eV, 20% of their mean size", "signs": "agree"}, "in_rev-vdW-DF2": {"move_off_the_site_Å": 0.71, "height_over_the_clean_face's_outermost_atoms_Å": -4.85, "nearest_neighbours_Å": {"Si": [2.26, 2.46, 2.52, 2.65, 2.66], "Mo": [2.74]}, "bader_charge_e": -0.9, "largest_move_of_a_film_atom_Å": 0.34, "it_and_its_neighbours_Å": "P 0.00 0.00 -4.85; Si 1.94 -0.96 -4.22; Si -0.50 -2.07 -3.62; Si 1.85 1.49 -5.71; Si -0.64 0.29 -2.30; Si -0.64 -2.02 -6.45; Mo 1.64 -0.82 -6.90"}}], "doubts": ["Some of these results are doubtful; see the notes after them."], "notes_on_the_results": {"doubts": ["The state at 3.1 Å isn't the lowest that was found. A structure with one of the film's atoms moved by over 1.5 Å lies 0.53 eV lower, in rev-vdW-DF2 on the structures' mesh, and such structures weren't sought for themselves."]}, "run_times": ["a search with the learned potential PET-MAD, 4 runs (68 atoms): 54 to 112 s each on 16 vCPUs (AMD EPYC, Intel Xeon).", "rev-vdW-DF2 single point on a slab in our DFT code, 4 runs (68 atoms): 57 to 110 s each on 16 vCPUs (Intel Xeon).", "r²SCAN+rVV10 single point on a slab in our DFT code, 4 runs (68 atoms): 182 to 283 s each on 16 vCPUs (Intel Xeon)."]}